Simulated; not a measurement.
{"formula": "RhAs2", "space_group": "P2_1/c", "property": "large polarons", "method": {"name": "r²SCAN, by Fröhlich's model and Feynman's solution of it, from the band masses, the Born charges and the vibrations at Γ", "program": "our DFT code", "known_error": "In our tests on six simple semiconductors and halides, the electrons' coupling lay within 20% of the value that follows from measurements in five (listed by Devreese, arXiv:cond-mat/0004497) and was half of it in CuCl (whose measured phonon we took from memory), and holes, edges of d or f bands and compounds of Pb, Bi or Po weren't tested."}, "notes": ["Spin–orbit coupling is left out. Where an edge is made of the levels of As, other than s levels, it can change that carrier's mass severalfold, and the other values change with the mass.", "Masses are in electron masses, at the polar phonons' energy from each band edge, and α is the Fröhlich coupling. The model leaves out short-range forces, which can trap a carrier whatever its α.", "Here k is in the reciprocal vectors of the cell that is given."], "caution": "Some of these results are doubtful; see the notes after them.", "structure": {"cell": {"a": 6.092, "b": 6.106, "c": 6.178, "beta": 114.17}, "sites": [["Rh", "4e", 0.2278, 0.0009, 0.2114], ["As", "4e", 0.1614, 0.1291, 0.8182], ["As", "4e", 0.3434, 0.6274, 0.1311]], "relaxed_in": "r²SCAN", "starting_structure": "a calculated one from the Materials Project"}, "values": {"electron_frohlich_coupling": 0.152, "electron_polaron_binding_meV": 4.8, "electron_polaron_mass_m_e": 0.37, "hole_frohlich_coupling": 0.147, "hole_polaron_binding_meV": 4.5, "hole_polaron_mass_m_e": 0.49, "mean_longitudinal_polar_phonon_meV": 31}, "ground_state": {"method": "r²SCAN", "program": "our DFT code", "energy_above_hull_meV_per_atom": 0, "magnetic_order": "none"}, "notes_on_the_results": {"notes": ["ε∞ is 24.72 and ε₀ is 32.1, and 1/ε∞ − 1/ε₀, as a mean over directions, is 0.00938. The longitudinal polar modes that screen most lie between 23 and 37 meV.", "Electrons, at the zone-boundary point k = (0.5, 0.5, −0.5): the conductivity mass is 0.36, and α uses ⟨√m⟩² = 0.58, over 2 bands. Summed over the polar modes, α is 0.15, and with a mean phonon of 31 meV the length √(ħ/2mω) is 14.5 Å. The polaron is bound by 4.8 meV, and its mass is 0.37. By direction and band, the masses run from about 0.14 to 2.3 or more, so one mass stands for them only roughly. Another valley at a point near k = (0.21, 0.41, 0.23), 0.06 eV further from the gap, is left out.", "Holes, at the zone-boundary point k = (0.5, 0, 0): the conductivity mass is 0.48, and α uses ⟨√m⟩² = 0.57. Summed over the polar modes, α is 0.15, and with a mean phonon of 31 meV the length √(ħ/2mω) is 14.8 Å. The polaron is bound by 4.5 meV, and its mass is 0.49. With the band's anisotropy, the coupling adds to the polaron's mass, to first order, as α = 0.18 would in a round band. By direction and band, the masses run from about 0.22 to 1.2 or more, so one mass stands for them only roughly. Another valley at a point near k = (0.49, 0.36, 0.01), 0.07 eV further from the gap, is left out.", "Each band within 0.12 eV of an edge is calculated out to 0.4 Å⁻¹ from it, and interpolated smoothly between the calculated directions. The conductivity mass is from the carriers' mean squared speed in those bands, by Boltzmann's weights. Their kT is set to two fifths of the phonons' energy, so that a parabolic band's current would be carried at that energy.", "For the coupling and the range of masses, a band is taken as a parabola in each direction, which understates α and the polaron's mass where it flattens further out. Where it doesn't reach the phonons' energy, the parabola is fitted where it comes nearest to that, and is rough. In the coupling, a split-off band counts by its Boltzmann factor at 300 K, or is left out if it's over 0.04 eV away and flat in some direction. A polaron's mass is the conductivity mass times the factor that Feynman's whole solution gives for the ellipsoid that best fits its band.", "With so narrow a calculated gap, ε∞ and a light band's mass can be far off, and the polarons' values with them.", "The remaining notes are on the crystal's structure and ground state.", "An estimate puts this formula's other structure higher. It rests on a stored DFT result in ABINIT's r²SCAN, shifted by a fit to the scale of our DFT code's r²SCAN. Only the shift depends on a structure that a learned potential relaxed.", "In r²SCAN, a gap as narrow as this crystal's is often half the real one, or less."]}, "run_times": {"this_property": ["Our DFT code, r²SCAN DFPT Γ-point phonons, permittivity and Born charges with their ground state (12 atoms, 180 k-points, further k-points of its own for the field's response): 12 s on one H100 GPU.", "Our DFT code, r²SCAN single point with band energies, 4 runs (12 atoms, 5×5×5 k-mesh): from 11 s (bands at 66 k-points) to 15 s (bands at 105 k-points) on 16 vCPUs (AMD EPYC), summing to 51 s.", "Our DFT code, r²SCAN single point with band energies, 6 runs (12 atoms, 5×5×5 k-mesh): from 19 s (bands at 17 k-points) to 37 s (bands at 51 k-points) on 4 vCPUs, summing to 2.3 min.", "Together these used 23 vCPU-minutes and 12 s of an H100."]}}